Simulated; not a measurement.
{"formula": "VMn2As", "space_group": "Fm-3m", "property": "magnetic ordering temperature, exchange couplings and magnons", "method": {"name": "r²SCAN linear response, with a classical Monte Carlo", "program": "The DFT code and UppASD 6.0.2"}, "notes": ["The spins are turned slightly, with all the electrons free to relax, and the energy is mapped on E = −Σ J e·e over pairs of unit vectors, so a positive J favours parallel spins.", "The Curie–Weiss temperature is much rougher than an ordering temperature, and can have the wrong sign where couplings compete.", "A coupling's neighbours are the number of such pairs that an atom of its first site has, on average.", "The remaining notes are on the crystal's structure and ground state.", "r²SCAN can give a metal moments that are too large, or that the real one lacks, and can choose the wrong order.", "r²SCAN's large moments on Mn made several metals' volumes over 5% too large in our tests."], "caution": "Some of these results are doubtful; see the notes after them.", "values": {"curie_temperature_K": 1900, "mean_field_temperature_K": 2520, "curie_weiss_temperature_K": -2420, "model_keeps_the_order": true, "magnon_bandwidth_meV": 824, "spin_wave_stiffness_meV_Å2": 1020, "exchange_stiffness_pJ_per_m": 30, "mean_spins_with_what_they_induce_μB": {"V": 2.72, "Mn": 3.5}, "chief_couplings": [{"pair": "V–Mn", "distance_Å": 2.65, "neighbours": 8, "spins": "opposed", "J_meV": -84.3}, {"pair": "V–Mn", "distance_Å": 5.07, "neighbours": 24, "spins": "opposed", "J_meV": -7.4}, {"pair": "Mn–Mn", "distance_Å": 3.06, "neighbours": 6, "spins": "parallel", "J_meV": 55.3}, {"pair": "Mn–Mn", "distance_Å": 4.32, "neighbours": 12, "spins": "parallel", "J_meV": -31.7}, {"pair": "Mn–Mn", "distance_Å": 5.29, "neighbours": 4, "spins": "parallel", "J_meV": 11.5}, {"pair": "Mn–Mn", "distance_Å": 5.29, "neighbours": 4, "spins": "parallel", "J_meV": 5.6}, {"pair": "Mn–Mn", "distance_Å": 6.83, "neighbours": 24, "spins": "parallel", "J_meV": -3.7}, {"pair": "V–V", "distance_Å": 6.11, "neighbours": 6, "spins": "parallel", "J_meV": 21.1}]}, "structure": {"cell": {"a": 6.112}, "sites": [["V", "4a", 0, 0, 0], ["Mn", "8c", 0.25, 0.25, 0.25], ["As", "4b", 0.5, 0.5, 0.5]], "relaxed_in": "r²SCAN", "starting_structure": "a calculated one from the Alexandria database"}, "ground_state": {"method": "r²SCAN", "program": "dft", "energy_above_hull_meV_per_atom": 273, "magnetic_order": "ferrimagnetic"}, "notes_on_the_results": {"notes": ["In this calculation it is a metal.", "All of one atom's couplings add up to: V +1010, Mn +362 meV. In such a sum each counts as positive where it favours this order. The model fades them out between 12 and 24 Å, and each sum is of the faded ones, though the chief couplings are given whole. In the model, parallel spins lie 625 meV per spin above this order, with the structure held.", "In the model this order is stable against every small turn, so no spiral, canting or other order lies lower.", "Couplings that oppose this order cancel 43% of those that favour it. The Monte Carlo's figure is sensitive to errors in that share. In a ferrimagnet the Curie–Weiss temperature describes only the susceptibility far above the transition, and says little about the transition itself.", "The magnons are from linear spin-wave theory without anisotropy. The higher magnons would be broadened by the electrons' spin flips.", "The response is on a k-mesh of 1,728 points, with a smearing of 0.1 eV.", "A metal's distant couplings converge slowly. In our test on 142 metals of up to 16 atoms, by the force theorem, a k-mesh 1.5 times as fine, with the couplings faded out by 36 Å, changed the mean-field temperature by a median 1%. It changed those stiffnesses and magnon speeds that we would give as values by a median 3%, and one in ten by over 14%, and it reversed the order's stability against small turns in 9 of the metals."]}, "run_times": {"this_property": ["r²SCAN single point (4 atoms, 7×7×7 k-mesh, spin-polarised, light settings): 5 s on 4 vCPUs (Intel Xeon).", "r²SCAN single point with exchange couplings (4 atoms, 12×12×12 k-mesh, spin-polarised): 4.2 min on 4 vCPUs (Intel Xeon).", "UppASD, classical Heisenberg Monte Carlo temperature scan with the model's ground state and spin waves (3 spins and 4,493 couplings per cell, supercells of some thousands of spins): 10 min on 4 vCPUs (AMD EPYC).", "Together these used 58 vCPU-minutes."]}}